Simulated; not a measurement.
{"material": "amorphous Hf₀.₉Ti₀.₁O₂ on monolayer WSe₂", "family": "amorphous insulators on monolayer channels", "design": {"channel": "WSe2", "host": "Hf", "guest": "Ti", "share": 0.1, "nitrogen": 0}, "what": "one cell of amorphous Hf₀.₉Ti₀.₁O₂", "formula": "Hf30Ti3O66", "method": "Quenched from the melt with the learned potential PET-MAD, which also gave the vibrations, and relaxed with its cell in r²SCAN (our DFT code). The gap with vibrations is from one snapshot, so its difference from the gap at rest is noisy. A gap is at Γ. It passes over one filled level for every 20 anions, and up to as many empty ones that are spread over fewer than ten atoms. The optical permittivity is from r²SCAN in VASP.", "check_against_measurements": {"summary": "This method failed its check, against 20 barriers for holes by photoemission on MoS₂ and WS₂ of one or more layers. A change of insulator was 1.31 eV off (root mean square), where 0.5 was allowed and predicting no change gives 1.28. The values were 1.0 eV off, and the worst, one each of TiO₂ and ZnO, 2.5 eV. Three changes of channel on silica were 0.95 eV off, against 0.57. Six conduction edges by internal photoemission were from 0.4 eV too low to 1.4 eV too high. These figures are from before hydrogen was tethered to the anions in the melt. The channel's gap, which the barrier for electrons subtracts, is unchecked, as are the density, the permittivity and the bonds.", "properties": {}}, "caveats": ["By our own rule, a cell is partly crystallised if its cations' strongest Bragg peak is over half a perfect crystal's. Glassy ones have 0.15 to 0.4 of it, and some lie between.", "The hybrid's gaps of these glasses can miss those of real films by about 2 eV either way. Silica's is 9.9 eV against a measured 8.9 (Afanas'ev and Stesmans, 2000)."], "quench_ps": 14.4, "partly_crystallised": false, "density_g_cm3": 8.663, "optical_permittivity_zz": 4.25, "gap_ev": {"r2scan": 4.111, "hse06": 5.365, "dielectric_dependent_pbe0": 5.992, "dielectric_dependent_pbe0_with_vibrations": 5.761}, "cations": {"Hf": {"anions_around": 6.3, "median_bond_angstrom": 2.101}, "Ti": {"anions_around": 5.333, "median_bond_angstrom": 1.962}}, "largest_force_left_ev_angstrom": 0.027, "structure_from_learned_potential": {"lattice_angstrom": [[10.827, 0.0, 0.0], [0.0, 10.827, 0.0], [0.0, 0.0, 10.827]], "sites_fractional": [["O", 0.5086, 0.2879, 0.8574], ["Hf", 0.0286, 0.556, 0.609], ["O", 0.5388, 0.3546, 0.2893], ["O", 0.1841, 0.5359, 0.102], ["Hf", 0.6933, 0.0367, 0.8933], ["Ti", 0.0475, 0.0462, 0.6633], ["O", 0.7729, 0.9421, 0.5281], ["Hf", 0.8435, 0.3929, 0.0986], ["O", 0.2716, 0.0306, 0.0201], ["O", 0.1961, 0.5589, 0.523], ["Hf", 0.1985, 0.1008, 0.4194], ["O", 0.8553, 0.117, 0.9213], ["O", 0.6527, 0.1144, 0.3666], ["O", 0.1861, 0.9261, 0.7411], ["O", 0.0745, 0.4009, 0.7016], ["Hf", 0.4108, 0.1354, 0.9482], ["Hf", 0.7529, 0.4317, 0.4958], ["Hf", 0.8335, 0.0881, 0.4376], ["O", 0.9522, 0.9123, 0.7404], ["Hf", 0.8785, 0.0853, 0.1357], ["O", 0.9105, 0.1414, 0.6297], ["O", 0.9222, 0.6587, 0.7541], ["O", 0.9672, 0.2526, 0.0666], ["Hf", 0.5708, 0.1815, 0.1979], ["O", 0.3517, 0.1329, 0.7659], ["O", 0.9477, 0.1704, 0.295], ["O", 0.9523, 0.7416, 0.5181], ["O", 0.4268, 0.2549, 0.0986], ["O", 0.2563, 0.2825, 0.9284], ["O", 0.1267, 0.2779, 0.4212], ["O", 0.7471, 0.7155, 0.9225], ["O", 0.1762, 0.1455, 0.6066], ["Hf", 0.0747, 0.7914, 0.8136], ["O", 0.1909, 0.2385, 0.1712], ["O", 0.4392, 0.5009, 0.0886], ["O", 0.6704, 0.469, 0.0319], ["O", 0.8687, 0.9577, 0.2941], ["O", 0.8351, 0.2759, 0.4535], ["O", 0.4947, 0.9745, 0.8417], ["Ti", 0.0453, 0.5941, 0.1665], ["Hf", 0.3253, 0.6114, 0.6587], ["Hf", 0.2931, 0.3875, 0.1492], ["Hf", 0.0029, 0.8426, 0.3633], ["O", 0.6592, 0.7158, 0.6291], ["O", 0.9684, 0.7712, 0.1838], ["O", 0.0001, 0.4395, 0.2257], ["Hf", 0.4269, 0.3602, 0.445], ["O", 0.4124, 0.7701, 0.7319], ["Hf", 0.2185, 0.2881, 0.7368], ["Hf", 0.8176, 0.8144, 0.6401], ["O", 0.6622, 0.5676, 0.4103], ["O", 0.7935, 0.4571, 0.674], ["O", 0.3487, 0.4888, 0.7968], ["O", 0.5123, 0.7903, 0.0121], ["O", 0.4482, 0.5289, 0.5346], ["O", 0.4693, 0.6413, 0.2963], ["O", 0.4838, 0.004, 0.2248], ["Hf", 0.4957, 0.0191, 0.42], ["Hf", 0.2852, 0.6379, 0.3618], ["O", 0.3641, 0.3082, 0.6145], ["O", 0.0672, 0.1723, 0.8145], ["O", 0.9043, 0.5816, 0.0551], ["Hf", 0.365, 0.9582, 0.6911], ["O", 0.5909, 0.5777, 0.8209], ["O", 0.7429, 0.2214, 0.1399], ["O", 0.0332, 0.996, 0.4918], ["O", 0.121, 0.7822, 0.9869], ["Hf", 0.1227, 0.1747, 0.0146], ["Ti", 0.9853, 0.3302, 0.3633], ["O", 0.5771, 0.0988, 0.0228], ["O", 0.357, 0.7356, 0.5004], ["O", 0.595, 0.3218, 0.5412], ["O", 0.1111, 0.6777, 0.3159], ["O", 0.9402, 0.4773, 0.4667], ["Hf", 0.7838, 0.5499, 0.8408], ["O", 0.522, 0.052, 0.6043], ["Hf", 0.5707, 0.7757, 0.8411], ["O", 0.5567, 0.8483, 0.3861], ["Hf", 0.6046, 0.5196, 0.2136], ["O", 0.0398, 0.0152, 0.0732], ["O", 0.3788, 0.1788, 0.3843], ["O", 0.3067, 0.45, 0.3231], ["O", 0.3224, 0.9793, 0.5029], ["O", 0.767, 0.4414, 0.2581], ["Hf", 0.4966, 0.8128, 0.1943], ["Hf", 0.5291, 0.2195, 0.6819], ["Hf", 0.807, 0.7608, 0.0893], ["Hf", 0.8814, 0.2411, 0.7888], ["O", 0.158, 0.661, 0.7243], ["Hf", 0.5479, 0.6895, 0.4825], ["O", 0.7712, 0.9409, 0.0546], ["O", 0.1474, 0.9539, 0.2958], ["O", 0.6681, 0.7062, 0.1886], ["O", 0.6998, 0.1792, 0.76], ["O", 0.7073, 0.8925, 0.7829], ["Hf", 0.1855, 0.8962, 0.1158], ["O", 0.8569, 0.3904, 0.8986], ["Hf", 0.4902, 0.459, 0.9182], ["O", 0.3126, 0.7886, 0.2068]]}, "structure_after_r2scan": {"lattice_angstrom": [[10.93, 0.012, -0.262], [0.012, 10.694, -0.012], [-0.262, -0.012, 10.754]], "sites_fractional": [["O", 0.5072, 0.2815, 0.86], ["Hf", 0.0382, 0.5637, 0.5975], ["O", 0.552, 0.3542, 0.3031], ["O", 0.1746, 0.5338, 0.0974], ["Hf", 0.6963, 0.0402, 0.8944], ["Ti", 0.0489, 0.0563, 0.6689], ["O", 0.767, 0.9358, 0.5267], ["Hf", 0.8378, 0.3942, 0.0979], ["O", 0.2709, 0.0317, 0.0195], ["O", 0.2028, 0.5578, 0.5178], ["Hf", 0.1775, 0.113, 0.4131], ["O", 0.8525, 0.1302, 0.9228], ["O", 0.6431, 0.1082, 0.376], ["O", 0.1829, 0.9315, 0.7426], ["O", 0.0795, 0.4117, 0.7013], ["Hf", 0.4139, 0.131, 0.9533], ["Hf", 0.7448, 0.4139, 0.4767], ["Hf", 0.8346, 0.0803, 0.4397], ["O", 0.9526, 0.9155, 0.7461], ["Hf", 0.8884, 0.0842, 0.1382], ["O", 0.9041, 0.1456, 0.6255], ["O", 0.9266, 0.6544, 0.7465], ["O", 0.9691, 0.2581, 0.0722], ["Hf", 0.5805, 0.181, 0.2041], ["O", 0.3445, 0.1335, 0.7688], ["O", 0.9884, 0.1577, 0.3122], ["O", 0.9559, 0.7419, 0.518], ["O", 0.4338, 0.2566, 0.1025], ["O", 0.2562, 0.2895, 0.9371], ["O", 0.1399, 0.3027, 0.4273], ["O", 0.7468, 0.705, 0.9157], ["O", 0.166, 0.1557, 0.6049], ["Hf", 0.079, 0.792, 0.8122], ["O", 0.195, 0.2362, 0.1728], ["O", 0.4323, 0.5076, 0.0876], ["O", 0.6542, 0.4487, 0.0448], ["O", 0.8665, 0.9595, 0.2935], ["O", 0.8312, 0.2666, 0.4214], ["O", 0.4972, 0.9789, 0.8435], ["Ti", 0.0443, 0.595, 0.169], ["Hf", 0.3299, 0.6088, 0.6574], ["Hf", 0.291, 0.3868, 0.1381], ["Hf", 0.0063, 0.8419, 0.3632], ["O", 0.6804, 0.6891, 0.6427], ["O", 0.9662, 0.7742, 0.1824], ["O", 0.0017, 0.4402, 0.2314], ["Hf", 0.4215, 0.3552, 0.4437], ["O", 0.417, 0.7714, 0.7285], ["Hf", 0.2242, 0.3026, 0.7405], ["Hf", 0.8221, 0.8162, 0.6453], ["O", 0.6665, 0.5709, 0.4134], ["O", 0.7904, 0.4202, 0.6639], ["O", 0.3405, 0.4759, 0.7918], ["O", 0.5169, 0.7937, 0.0137], ["O", 0.4523, 0.5295, 0.5349], ["O", 0.4741, 0.642, 0.3002], ["O", 0.4813, 0.0039, 0.2212], ["Hf", 0.4802, 0.0195, 0.4189], ["Hf", 0.2919, 0.6399, 0.3571], ["O", 0.3627, 0.3082, 0.6127], ["O", 0.0619, 0.183, 0.8136], ["O", 0.8988, 0.5806, 0.0671], ["Hf", 0.3578, 0.9601, 0.6871], ["O", 0.5785, 0.5727, 0.8212], ["O", 0.7561, 0.2158, 0.1606], ["O", 0.0293, 0.9926, 0.4968], ["O", 0.1243, 0.7819, 0.9875], ["Hf", 0.1195, 0.178, 0.0109], ["Ti", 0.992, 0.333, 0.3656], ["O", 0.5866, 0.1013, 0.0272], ["O", 0.3625, 0.7373, 0.4989], ["O", 0.5897, 0.3153, 0.5434], ["O", 0.1146, 0.68, 0.3177], ["O", 0.9335, 0.4693, 0.4723], ["Hf", 0.7725, 0.5534, 0.7992], ["O", 0.5133, 0.0466, 0.6053], ["Hf", 0.5718, 0.7776, 0.8451], ["O", 0.5518, 0.8486, 0.3936], ["Hf", 0.6028, 0.5198, 0.2174], ["O", 0.0428, 0.0172, 0.0687], ["O", 0.368, 0.1797, 0.3802], ["O", 0.314, 0.4523, 0.3138], ["O", 0.3087, 0.9852, 0.5024], ["O", 0.7703, 0.4491, 0.2594], ["Hf", 0.4995, 0.8126, 0.1981], ["Hf", 0.5239, 0.2157, 0.683], ["Hf", 0.8037, 0.7546, 0.0869], ["Hf", 0.8698, 0.2532, 0.7809], ["O", 0.1669, 0.6703, 0.7171], ["Hf", 0.5534, 0.6866, 0.4896], ["O", 0.7824, 0.9396, 0.0484], ["O", 0.1458, 0.9501, 0.296], ["O", 0.6692, 0.707, 0.1904], ["O", 0.6964, 0.1793, 0.7558], ["O", 0.7051, 0.8931, 0.7807], ["Hf", 0.1881, 0.8996, 0.1172], ["O", 0.8388, 0.4052, 0.8958], ["Hf", 0.4918, 0.4525, 0.9257], ["O", 0.3162, 0.7875, 0.2073]]}, "run_times": ["r²SCAN and HSE06 on the channel in our DFT code, 2 runs (3 to 12 atoms): 24 to 45 s each on 16 vCPUs (AMD EPYC, Intel Xeon).", "melt, quench and vibrations of the glass with PET-MAD, 6 runs (99 atoms): 1,401 to 1,451 s each on 4 vCPUs (AMD EPYC).", "r²SCAN relaxation of the glass in our DFT code, 6 runs (99 atoms): 182 to 562 s each on 16 vCPUs (AMD EPYC).", "levels of the glass in our DFT code, once with HSE06 and twice with dielectric-dependent PBE0, 6 runs (99 atoms): 435 to 839 s each on 16 vCPUs (AMD EPYC, Intel Xeon).", "melt and quench of the film with PET-MAD, 16 runs (132 atoms): 1,565 to 3,953 s each on 4 vCPUs (AMD EPYC).", "relaxation of the sheet on the film with PET-MAD and D3, 16 runs (168 atoms): 408 to 950 s each on 4 vCPUs (AMD EPYC).", "r²SCAN+rVV10 relaxation of the stack in our DFT code, 16 runs (168 atoms): 95 to 374 s each on 16 vCPUs (AMD EPYC, Intel Xeon)."]}